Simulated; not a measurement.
{"formula": "Mg(OH)2", "space_group": "P-3m1", "property": "relaxed structure and ground state", "method": {"name": "optB86b-vdW", "program": "VASP 6.6.1", "in_general": "The crystal is relaxed with density functional theory in VASP, a plane-wave PAW code, using optB86b-vdW, a nonlocal van der Waals functional, with spin. DFT starts from a learned potential's guess (PET-MAD or PET-OMat) where that lies near the starting structure, and from the starting structure too where the guess goes far. A few collinear magnetic orders are tried wherever a moment survives, and the relaxation keeps the starting symmetry unless such an order lowers it. All this is at 0 K, for perfectly ordered crystals, without zero-point energy, spin–orbit coupling or a Hubbard U. VASP gives the energies, forces and stresses, and our own optimiser moves the atoms and the cell, with the stress corrected for the finite cutoff."}, "values": {"volume_Å3_per_atom": 8.09, "density_g_per_cm3": 2.4, "formation_energy_eV_per_atom": -1.826, "band_gap_eV": 4.45, "least_direct_gap_eV": 4.45, "magnetic_order": "none"}, "structure": {"cell": {"a": 3.163, "c": 4.667}, "sites": [["Mg", "1a", 0, 0, 0], ["O", "2d", "1/3", "2/3", 0.2232], ["H", "2d", "1/3", "2/3", 0.4314]], "relaxed_in": "optB86b-vdW", "starting_structure": "a measured one from the Crystallography Open Database", "before_relaxation": {"space_group": "P-3m1", "cell": {"a": 3.142, "c": 4.766}, "sites": [["Mg", "1a", 0, 0, 0], ["O", "2d", "1/3", "2/3", 0.2216], ["H", "2d", "1/3", "2/3", 0.4303]]}}, "measured": ["Measured at an unlisted temperature: a = 3.142 Å and c = 4.766 Å (Neues Jahrbuch für Mineralogie. Monatshefte, page 137, 1967; COD 1000054). The relaxed volume is 0.8% smaller. In the measured cell, the relaxed fractional coordinates put every atom within 0.01 Å of its measured place."], "notes_on_the_results": {"notes": ["Relaxed Mg(OH)₂: space group P-3m1, 5 atoms in the primitive cell, 8.09 Å³ per atom, 2.40 g/cm³", "Neighbours: Mg has 6 O at 2.10 Å [MgO₆ octahedron, angles 82 to 98°]. O has 1 H at 0.97 Å and 3 Mg at 2.10 Å. H has 1 O at 0.97 Å, and faces 3 O at 2.44 Å (O–H···O 131°). The shortest Mg–Mg distance is 3.16 Å.", "The strongest bonds, judged by their lengths, form layers, and the shortest contact between those is H–H at 1.93 Å. Between atoms other than H it is O–O at 3.16 Å.", "Formation energy: −1.826 eV per atom, from hcp Mg (space group P6_3/mmc), O₂ molecules and H₂ molecules.", "Magnetism: no moments survive from a start with parallel spins.", "Band gap (optB86b-vdW): 4.45 eV, direct, at Γ."]}, "run_times": {"this_calculation": ["VASP, optB86b-vdW single point (5 atoms, 144 k-points, spin-polarised, light settings): 17 s on 16 vCPUs (AMD EPYC).", "The learned potential PET-OMat, finite-difference Hessian to precondition DFT's relaxation, 2 runs (5 atoms): 9 s each on 4 vCPUs (AMD EPYC).", "VASP, optB86b-vdW relaxation, 2 runs (5 atoms): 28 s (144 k-points, 4 steps) and 77 s (700 k-points, 5 steps) on 16 vCPUs (AMD EPYC).", "VASP, optB86b-vdW single point with band energies (5 atoms, 245 k-points, bands at 196 k-points): 30 s on 16 vCPUs (AMD EPYC).", "Together these used 42 vCPU-minutes."]}}